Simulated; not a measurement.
{"material": "amorphous Ta₅₁Ti₄₉ oxide", "family": "amorphous high-κ oxides", "design": {"base": "Ta", "second": "Ti", "second_percent": 49, "third": null, "third_percent": 0, "fourth": null, "fourth_percent": 0, "nitrogen": 0}, "nominal_atomic_percent": {"O": 69.28, "Ta": 15.67, "Ti": 15.05}, "method": "One cell of this glass, which learned potentials quenched from the melt and DFT then relaxed. One cell's values scatter about the glass's. Springs kept the hot anions from pairing. So fast a quench leaves more disorder than a real glass has, and the composition may really crystallise or unmix. VASP then calculated the cells in r²SCAN+rVV10 at one k-point, without spin. A cell counts as relaxed if no force is over 0.15 eV/Å. A learned potential proposes how the ions follow a strain or a field, and directions in which it slides are pinned. That can leave one cell's modulus a fifth too high. The moduli are Voigt's averages, an upper bound. Neighbours are counted within 1.32 times the cation's usual distance to its three nearest anions, and their means are over the cations. The mean bond length averages each kind of bond's median. The formation energy is from the elements' crystals and molecules, whose runs had their own cutoff and k-meshes, with no correction. The electrons' responses are plain r²SCAN's. The spectrum is of independent electrons on a finer mesh, with the empty bands raised by HSE06's shift. Tauc's line is fitted where α is 30,000 to 200,000 per cm, and no gap is given where it ends well below the cells' lowest transitions. The index is at 633 nm, from ε∞ in a finite field, with that spectrum's dispersion.", "check_against_measurements": {"summary": "Against measurements on dense films and bulk glasses of oxides and oxynitrides, this method's mean error, and its root-mean-square error in a change, were: density 1% low and 5% (45 cases); Young's modulus 18% low and 21% (29 cases); index 1% high and 3% (34 cases); dielectric constant κ 3% low and 37% (76 cases); Tauc gap 13% low and 23% (31 cases, and 1 with no value). Over amorphous materials of all sorts, they were 1% high and 2% for 50 bond lengths, and 1% high and 13% for 53 coordination numbers. No formation energy or thermal conductivity was compared.", "properties": {"density": {"bar": "met", "least_change_taken_as_resolved": "12%"}, "Young's modulus": {"bar": "missed, with an error in a change of 21% (23% among films), against a bar of 11% and 64% for predicting no change", "least_change_taken_as_resolved": "26%"}, "refractive index": {"bar": "missed, with an error in a change of 4.1% among films, against a bar of 3.5% and 19% for predicting no change", "least_change_taken_as_resolved": "7%"}, "dielectric constant κ": {"bar": "missed, with an error in a change of 37% (45% among films), against a bar of 15% and 90% for predicting no change", "least_change_taken_as_resolved": "57%"}, "Tauc gap": {"bar": "missed, with an error in a change of 23%, against a bar of 9% and 39% for predicting no change", "least_change_taken_as_resolved": "26%"}, "mean bond length": {"bar": "missed, with an error in a change of 2.7% among films, against a bar of 2% and 22% for predicting no change", "least_change_taken_as_resolved": "4%"}, "mean coordination number": {"bar": "missed, with an error in a change of 13% (15% among films), against a bar of 10% and 69% for predicting no change", "least_change_taken_as_resolved": "17%"}}}, "atoms_in_the_cell": {"O": 70, "Ta": 16, "Ti": 15}, "density_g_per_cm3": 6.142, "youngs_modulus_gpa": 109.126, "mean_coordination": 5.677, "mean_bond_length_angstrom": 1.939, "formation_energy_ev_per_atom": -3.142, "bulk_modulus_gpa": 79.382, "shear_modulus_gpa": 42.933, "failures": [], "structure_from_the_learned_potential": {"cubic_cell_side_angstrom": 10.917, "positions_angstrom": {"O": [[9.908, 4.85, 1.437], [8.145, 4.388, 4.864], [9.144, 0.537, 3.658], [1.763, 7.64, 1.083], [3.249, 6.27, 2.988], [9.776, 8.622, 0.998], [4.115, 8.882, 3.515], [4.615, 7.339, 7.706], [1.611, 9.017, 4.345], [6.359, 2.849, 0.067], [8.192, 9.607, 10.046], [1.692, 3.466, 6.467], [4.752, 3.103, 6.368], [7.443, 1.26, 8.703], [8.205, 5.975, 3.011], [1.62, 0.096, 10.472], [1.463, 6.995, 8.073], [2.059, 2.198, 8.677], [3.191, 4.94, 8.182], [7.397, 3.21, 7.272], [5.843, 4.92, 8.83], [6.586, 10.348, 4.09], [10.736, 4.108, 4.012], [9.896, 2.07, 8.294], [10.378, 6.35, 10.35], [6.338, 5.454, 6.222], [8.734, 7.872, 8.189], [0.191, 3.198, 10.386], [0.012, 6.943, 3.0], [3.881, 0.211, 8.488], [7.597, 2.959, 2.689], [0.028, 10.381, 2.118], [5.56, 4.195, 4.043], [10.898, 4.844, 7.885], [4.08, 3.723, 2.014], [6.051, 9.58, 8.128], [9.959, 2.541, 2.174], [7.512, 8.431, 2.517], [7.771, 0.04, 1.777], [2.631, 3.253, 3.964], [2.976, 9.024, 9.229], [3.385, 9.598, 0.996], [9.58, 9.013, 4.277], [2.541, 9.269, 6.732], [8.6, 10.587, 6.769], [3.621, 1.412, 0.64], [0.027, 8.84, 9.679], [5.084, 7.461, 1.151], [5.428, 1.653, 2.69], [7.755, 7.066, 0.07], [6.366, 5.137, 1.448], [3.209, 0.403, 3.51], [0.823, 1.247, 4.46], [5.538, 10.636, 10.624], [1.097, 6.32, 5.513], [10.819, 8.644, 6.564], [8.378, 4.234, 9.507], [1.432, 2.032, 1.91], [5.975, 6.954, 3.882], [3.198, 0.805, 6.064], [9.234, 6.891, 5.522], [3.509, 5.45, 5.739], [9.863, 2.366, 5.868], [7.225, 1.787, 5.221], [4.723, 9.48, 5.803], [7.151, 8.154, 5.723], [1.452, 5.012, 1.261], [4.977, 2.438, 8.75], [0.644, 10.785, 7.999], [10.137, 0.487, 10.541]], "Ta": [[8.955, 9.595, 2.531], [8.877, 8.695, 6.556], [10.108, 4.648, 9.547], [8.506, 1.634, 6.967], [0.253, 7.786, 4.665], [3.331, 1.935, 2.466], [3.656, 10.775, 10.498], [9.052, 4.196, 3.095], [0.444, 1.267, 9.151], [3.514, 7.927, 1.965], [3.771, 4.769, 3.987], [7.145, 1.036, 3.291], [3.582, 1.917, 7.56], [1.741, 5.35, 7.059], [1.343, 8.849, 8.186], [7.507, 6.256, 4.887]], "Ti": [[10.787, 1.073, 2.966], [6.843, 10.589, 9.385], [3.077, 10.144, 4.998], [4.827, 5.561, 7.506], [6.832, 6.862, 1.6], [0.374, 6.493, 1.247], [5.794, 8.771, 4.45], [6.545, 3.265, 9.188], [9.013, 8.03, 10.101], [0.154, 10.053, 0.224], [6.375, 3.475, 5.679], [4.327, 9.117, 7.699], [0.449, 3.513, 1.276], [0.566, 2.887, 5.18], [5.931, 3.442, 1.679]]}}, "structure_relaxed_by_dft": {"cubic_cell_side_angstrom": 10.857, "positions_angstrom": {"O": [[9.75, 4.759, 1.212], [8.174, 4.343, 4.74], [9.08, 0.507, 3.701], [1.599, 7.812, 1.123], [3.129, 6.248, 2.984], [9.696, 8.516, 1.054], [4.065, 8.831, 3.486], [4.619, 7.356, 7.716], [1.609, 8.786, 4.348], [6.232, 2.787, 0.021], [8.176, 9.638, 9.985], [1.802, 3.321, 6.491], [4.706, 3.047, 6.161], [7.45, 1.332, 8.627], [8.149, 5.954, 2.921], [1.631, 0.063, 10.48], [1.543, 6.958, 8.026], [2.089, 2.156, 8.754], [3.274, 4.813, 8.156], [7.369, 3.233, 7.165], [5.872, 4.929, 8.776], [6.453, 10.353, 4.065], [10.784, 4.0, 3.675], [9.893, 2.043, 8.249], [10.224, 6.426, 10.296], [6.325, 5.409, 6.151], [8.617, 7.875, 8.11], [0.214, 3.063, 10.488], [10.766, 6.82, 3.018], [3.871, 0.232, 8.41], [7.532, 2.932, 2.575], [0.026, 10.284, 2.192], [5.58, 4.217, 3.94], [0.144, 4.711, 8.186], [4.013, 3.743, 1.992], [6.088, 9.615, 8.003], [9.849, 2.442, 2.054], [7.371, 8.395, 2.649], [7.768, 10.855, 1.782], [2.623, 3.262, 3.97], [2.977, 9.007, 9.197], [3.46, 9.556, 0.964], [9.533, 8.934, 4.324], [2.53, 9.235, 6.697], [8.611, 10.591, 6.687], [3.593, 1.443, 0.641], [10.856, 8.792, 9.638], [4.966, 7.359, 1.155], [5.369, 1.674, 2.694], [7.618, 7.138, 0.062], [6.369, 5.107, 1.341], [3.137, 0.366, 3.493], [0.813, 1.253, 4.49], [5.55, 10.648, 10.561], [0.993, 6.022, 5.537], [10.772, 8.527, 6.563], [8.334, 4.118, 9.51], [1.421, 1.986, 1.964], [5.866, 6.848, 3.839], [3.167, 0.774, 6.014], [9.188, 6.806, 5.498], [3.532, 5.479, 5.74], [9.881, 2.537, 5.817], [7.254, 1.804, 5.137], [4.704, 9.384, 5.734], [7.127, 8.111, 5.609], [1.336, 5.116, 1.16], [4.962, 2.447, 8.546], [0.655, 10.731, 8.003], [10.109, 0.422, 10.571]], "Ta": [[8.907, 9.499, 2.575], [8.822, 8.703, 6.466], [10.022, 4.58, 9.804], [8.537, 1.707, 6.902], [0.235, 7.568, 4.723], [3.339, 1.915, 2.477], [3.663, 10.762, 10.396], [8.976, 4.145, 2.95], [0.452, 1.266, 9.211], [3.408, 7.917, 1.952], [3.769, 4.798, 3.995], [7.107, 1.038, 3.267], [3.475, 1.975, 7.429], [1.722, 5.255, 7.193], [1.342, 8.843, 8.161], [7.476, 6.2, 4.799]], "Ti": [[10.698, 1.06, 2.98], [6.835, 10.605, 9.306], [3.046, 10.012, 4.956], [4.852, 5.601, 7.474], [6.727, 6.849, 1.589], [0.256, 6.595, 1.223], [5.781, 8.69, 4.34], [6.502, 3.228, 9.098], [8.913, 8.016, 9.981], [0.207, 9.923, 0.3], [6.333, 3.454, 5.577], [4.347, 9.154, 7.635], [0.516, 3.503, 1.42], [0.67, 2.927, 5.099], [5.846, 3.45, 1.617]]}}, "run_times": ["melt and quench on the learned potential PET-MAD-S 1.6 (with VASP's single points, to correct its pressure), 6 runs (101 to 104 atoms): 4,093 to 9,217 s each on 4 vCPUs (AMD EPYC, Intel Xeon).", "r²SCAN+rVV10 relaxation in VASP, 6 runs (101 to 104 atoms): 689 to 3,363 s each on 16 vCPUs (AMD EPYC, Intel Xeon).", "r²SCAN response to a field in VASP, 4 runs (101 to 104 atoms): 1,064 to 3,277 s each on 16 vCPUs (AMD EPYC).", "r²SCAN+rVV10 force constants in VASP, 4 runs (101 to 104 atoms): 626 to 961 s each on 16 vCPUs (AMD EPYC, Intel Xeon).", "r²SCAN+rVV10 elastic constants in VASP, 6 runs (101 to 104 atoms): 950 to 1,346 s each on 16 vCPUs (AMD EPYC, Intel Xeon).", "HSE06 levels in VASP, 4 runs (101 to 104 atoms): 189 to 251 s each on 16 vCPUs (AMD EPYC, Intel Xeon).", "r²SCAN optical spectrum in VASP, 4 runs (101 to 104 atoms): 544 to 967 s each on 16 vCPUs (AMD EPYC, Intel Xeon)."]}